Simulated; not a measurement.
{"formula": "Zn2NiSeO6", "space_group": "C2/c", "property": "Bader charges", "method": {"name": "r²SCAN+U (U = 2.4 eV on Ni), with Bader's analysis of the density", "program": "our DFT code", "known_error": "In our tests on over 100 crystals, our DFT code's and VASP's mean charges of an element differed by 0.01 e in the median, and by about 0.3 e at most, in perchlorates, where our DFT code's match a calculation with all the electrons."}, "notes": ["A Bader charge is not an oxidation state: in a salt it's usually smaller, and in an alloy it also counts how the atoms share the space.", "Our own script averages the atoms' charges, and gives any maximum of the density on a bond between two like atoms of a non-metal or metalloid to those atoms.", "The remaining notes are on the crystal's structure and ground state.", "In our tests on oxides of divalent Mn or Ni, the gap in r²SCAN with a U was mostly too narrow, by up to 1.8 eV.", "r²SCAN+U can choose the wrong magnetic order, or give one to a crystal that really has none."], "caution": "The crystal's structure or ground state is in some doubt; see the notes after the results.", "structure": {"cell": {"a": 9.399, "b": 8.744, "c": 5.152, "beta": 96.38}, "sites": [["Zn", "8f", 0.1832, 0.0987, 0.2902], ["Ni", "4e", 0, 0.4155, 0.25], ["Se", "4e", 0, 0.76, 0.25], ["O", "8f", 0.1024, 0.2556, 0.061], ["O", "8f", 0.1089, 0.3994, 0.6245], ["O", "8f", 0.1202, 0.1017, 0.6419]], "relaxed_in": "r²SCAN+U (U = 2.4 eV on Ni)", "starting_structure": "a calculated one from the Alexandria database"}, "values": {"mean_charges_e": {"Zn": 1.37, "Ni": 1.34, "Se": 2.88, "O": -1.16}, "mean_basin_volumes_Å3": {"Zn": 10.2, "Ni": 8.7, "Se": 6.4, "O": 11.6}}, "ground_state": {"method": "r²SCAN+U", "program": "our DFT code", "energy_above_hull_meV_per_atom": 35, "magnetic_order": "ferromagnetic", "kind_of_order_is_decided_in_this_method": false}, "notes_on_the_results": {"notes": ["The remaining notes are on the crystal's structure and ground state.", "The magnetic order is undecided, since the lowest states are too close to rank with confidence.", "The gap depends on the order: in r²SCAN+U and on the same k-points, another state, with opposed spins and no net moment, has a gap that is 0.14 eV wider."]}, "run_times": {"this_property": ["Our DFT code, r²SCAN+U single point with Bader charges (20 atoms, 224 k-points, spin-polarised): 44 s on 16 vCPUs (AMD EPYC)."]}}